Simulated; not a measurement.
{"formula": "CaTe2O5", "space_group": "P2_1/c", "property": "surface energy and band edges", "of": {"face": "(0 1 0)", "termination": "O (out of TeO), with Ca at 0.33 Å, Te at 1.01 Å, Te (out of TeO) at 1.23 Å and O at 1.44 Å beneath it as cut"}, "method": {"name": "r²SCAN on a slab, with HSE06 for the band edges that are marked so", "program": "dft", "known_error": "In our tests on ten faces, ionisation energies were on average 0.4 eV off in HSE06 and 0.8 in r²SCAN, and up to 1.1 and 1.7 too low (MgO), and seven faces' affinities 0.3 and 0.4 eV off on average, and up to 0.9 and 1.2; the surface energy is untested."}, "notes": ["The cut isn't flat, but goes round some atoms.", "The cut breaks 8.4 Ca–O (2.30 to 2.55 Å) and 2.1 Te–O (2.39 Å) bonds per nm², for the two new faces together.", "The slab is bare and stoichiometric. A learned potential (PET-OMat) chose its cut and starting positions, from which r²SCAN relaxed it, with its middle held. A reconstruction may have been missed.", "The values leave out spin–orbit coupling.", "The remaining notes are on the crystal's structure and ground state.", "The gap in r²SCAN is typically 20 to 30% too narrow, by our tests."], "structure": {"cell": {"a": 9.469, "b": 5.735, "c": 11.093, "beta": 114.76}, "sites": [["Ca", "4e", 0.0221, 0.2012, 0.1396], ["Te", "4e", 0.2612, 0.6809, 0.2215], ["Te", "4e", 0.3492, 0.143, 0.4901], ["O", "4e", 0.1171, 0.6428, 0.5866], ["O", "4e", 0.1391, 0.511, 0.2855], ["O", "4e", 0.2043, 0.522, 0.8453], ["O", "4e", 0.2253, 0.0883, 0.5977], ["O", "4e", 0.4779, 0.6066, 0.0909]], "relaxed_in": "r²SCAN", "starting_structure": "a measured one from the Crystallography Open Database", "slab": {"atoms": 96, "thickness_A": 17.2, "surface_cell": {"a": 9.47, "b": 11.09, "gamma": 114.8}}}, "values": {"surface_energy_J_per_m2": 0.48, "ionisation_energy_eV": 6.16, "electron_affinity_eV": 2.27, "ionisation_energy_hse06_eV": 6.73, "electron_affinity_hse06_eV": 2.01, "gap_at_face_eV": 3.89, "tensile_surface_stress_averaged_over_directions_N_per_m": 0.0, "outer_atoms_move_out_from_slab_middle_A": {"O": 0.01}}, "ground_state": {"method": "r²SCAN", "program": "dft", "energy_above_hull_meV_per_atom": 0, "magnetic_order": "none"}, "run_times": {"this_property": ["The learned potential PET-OMat, first guess at the structure, which DFT may not use (32 atoms): 12 s on 4 vCPUs (AMD EPYC).", "The learned potential PET-OMat, screening and relaxations of candidate slabs, 3 runs (at most 128 atoms): from 3.4 min (1 face) to 17 min (15 faces) on 16 vCPUs, summing to 24 min.", "r²SCAN relaxation in a fixed cell, 2 runs (64 atoms, 6 k-points, cell with vacuum): 1.8 min (8 steps) and 2.9 min (7 steps) on 4 vCPUs (Intel Xeon 6975P-C).", "r²SCAN relaxation in a fixed cell, 3 runs (cell with vacuum): from 50 s (64 atoms, 4 k-points, 9 steps) to 86 s (96 atoms, 4 k-points, 7 steps) on 16 vCPUs (Intel Xeon), summing to 3.6 min.", "r²SCAN single point, 5 runs: from 23 s (32 atoms, 36 k-points) to 87 s (64 atoms, 8 k-points, cell with vacuum) on 4 vCPUs, summing to 4.9 min.", "r²SCAN single point (96 atoms, 8 k-points, cell with vacuum): 4 s on one H100 GPU.", "r²SCAN single point, 4 runs: from 8 s (32 atoms, 30 k-points) to 57 s (96 atoms, 6 k-points, cell with vacuum) on 16 vCPUs (Intel Xeon), summing to 2.2 min.", "r²SCAN single point with band energies, 2 runs (96 atoms, cell with vacuum): 3.0 min (6 k-points, bands at 14 k-points) and 3.2 min (8 k-points, bands at 18 k-points) on 16 vCPUs (Intel Xeon).", "r²SCAN single point with band energies (32 atoms, 12 k-points, bands at 1 k-point): 10 s on 4 vCPUs (AMD EPYC 9R45).", "HSE06 single point with band energies (32 atoms, 12 k-points, bands at 1 k-point): 34 s on 16 vCPUs (AMD EPYC).", "HSE06 single point, 2 runs (64 atoms, cell with vacuum): 2.4 min (6 k-points) and 3.0 min (4 k-points) on 16 vCPUs (Intel Xeon).", "Together these used 12 vCPU-hours and 4 s of an H100.", "These runs were for 3 cuts of its faces together."]}}